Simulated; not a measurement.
{"series": "Competing phases: rutile TiO₂ with 2 Ga for Ti and 2 M for Ti in 8 formula units, in the lowest arrangement found, stress-free", "what_changes": "M", "about": "These values are gathered from the members' own records, and the series may have further members that aren't given here. A pair of members is compared in the methods that have both. The methods disagree on it if two put it in opposite orders, each by more than any stated margin, and it's otherwise too close to tell if one is within that margin. Signs are counted likewise. A percentage is null where the mean size is within the margin. Agreement between methods doesn't show that they're right.", "quantities": [{"quantity": "the anatase phase's energy over the rutile one's, in meV per formula unit", "methods_and_checks": ["DFT in VASP at 0 K, in small ordered cells, from structures that the learned potential PET-MAD proposed. Each functional has its own relaxations, but for HSE06, which is on the r²SCAN+rVV10 structures. Of the checks against measurements that bear on such cells, r²SCAN+rVV10 passed none and missed 1, as the members' records say. A doped cell is one arrangement in one shape of cell, either of which can decide the sign of a change. Every method here puts undoped anatase, brookite and α-PbO₂-type TiO₂ below rutile, though all three are measured to lie above it."], "members": [{"member": "Sb", "note": "As the cell repeats, its added Ga and Sb atoms form an endless network of sites under 4.7 Å apart.", "r²SCAN+rVV10": 178.8, "PBEsol": 108.6, "LDA": 151.0, "HSE06": 86.4}, {"member": "Ta", "note": "As the cell repeats, its added Ta and Ga atoms form an endless network of sites under 4.7 Å apart.", "r²SCAN+rVV10": 32.2, "PBEsol": -29.7, "LDA": 0.9, "HSE06": -62.4}], "agreement": {"margin": 1.5, "all methods": {"on_each_member's_sign": {"agree": 1, "disagree": 1}, "on_each_pair's_order": {"agree": 1, "disagree": 0}}, "PBEsol against r²SCAN+rVV10": {"on_each_member's_sign": {"agree": 1, "disagree": 1}, "on_each_pair's_order": {"agree": 1, "disagree": 0}, "mean_difference": -66.1, "mean_absolute_difference_as_percent_of_the_mean_size": 62.6, "mean_absolute_difference_in_changes_between_members_as_percent_of_their_mean_size": 5.7}, "LDA against r²SCAN+rVV10": {"on_each_member's_sign": {"agree": 1, "disagree": 0, "too_close_to_tell": 1}, "on_each_pair's_order": {"agree": 1, "disagree": 0}, "mean_difference": -29.6, "mean_absolute_difference_as_percent_of_the_mean_size": 28.0, "mean_absolute_difference_in_changes_between_members_as_percent_of_their_mean_size": 2.4}, "HSE06 against r²SCAN+rVV10": {"on_each_member's_sign": {"agree": 1, "disagree": 1}, "on_each_pair's_order": {"agree": 1, "disagree": 0}, "mean_difference": -93.5, "mean_absolute_difference_as_percent_of_the_mean_size": 88.6, "mean_absolute_difference_in_changes_between_members_as_percent_of_their_mean_size": 1.5}}}, {"quantity": "the α-PbO₂-type phase's energy over the rutile one's, in meV per formula unit", "methods_and_checks": ["DFT in VASP at 0 K, in small ordered cells, from structures that the learned potential PET-MAD proposed. Each functional has its own relaxations, but for HSE06, which is on the r²SCAN+rVV10 structures. Of the checks against measurements that bear on such cells, r²SCAN+rVV10 passed none and missed 1, as the members' records say. A doped cell is one arrangement in one shape of cell, either of which can decide the sign of a change. Every method here puts undoped anatase, brookite and α-PbO₂-type TiO₂ below rutile, though all three are measured to lie above it."], "members": [{"member": "Sb", "note": "As the cell repeats, its added Ga and Sb atoms form an endless network of sites under 4.7 Å apart.", "r²SCAN+rVV10": 32.2, "PBEsol": 33.5, "LDA": 25.7, "HSE06": 52.2}, {"member": "Ta", "note": "As the cell repeats, its added Ta and Ga atoms form an endless network of sites under 4.7 Å apart.", "r²SCAN+rVV10": -53.5, "PBEsol": -48.3, "LDA": -60.5, "HSE06": -32.2}], "agreement": {"margin": 1.5, "all methods": {"on_each_member's_sign": {"agree": 2, "disagree": 0}, "on_each_pair's_order": {"agree": 1, "disagree": 0}}, "PBEsol against r²SCAN+rVV10": {"on_each_member's_sign": {"agree": 2, "disagree": 0}, "on_each_pair's_order": {"agree": 1, "disagree": 0}, "mean_difference": 3.25, "mean_absolute_difference_as_percent_of_the_mean_size": 7.6, "mean_absolute_difference_in_changes_between_members_as_percent_of_their_mean_size": 4.6}, "LDA against r²SCAN+rVV10": {"on_each_member's_sign": {"agree": 2, "disagree": 0}, "on_each_pair's_order": {"agree": 1, "disagree": 0}, "mean_difference": -6.75, "mean_absolute_difference_as_percent_of_the_mean_size": 15.8, "mean_absolute_difference_in_changes_between_members_as_percent_of_their_mean_size": 0.6}, "HSE06 against r²SCAN+rVV10": {"on_each_member's_sign": {"agree": 2, "disagree": 0}, "on_each_pair's_order": {"agree": 1, "disagree": 0}, "mean_difference": 20.6, "mean_absolute_difference_as_percent_of_the_mean_size": 48.2, "mean_absolute_difference_in_changes_between_members_as_percent_of_their_mean_size": 1.5}}}]}